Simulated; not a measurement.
{"material": "R-3c Al₂O₃(01-12) on Fm-3m TaN(100)", "what": "A dielectric film's permittivity, and the inverse capacitance of its ideal interface, calculated in r²SCAN+rVV10", "check_against_measurements": "The interface capacitance from this method failed its check against measurements, so it is only an ideal, abrupt interface's and shouldn't be taken for a real device's. On six measured capacitors it did worse than guessing, being about 60 m²/F too low for two of amorphous Al₂O₃, for which sapphire stood in, and from 7 too low to 9 too high for the others. The permittivities were far better than guessing, but also missed the bars that were set beforehand: the static one through a few crystals with soft modes, and the electronic one narrowly.", "cell": {"method": "Both lattices are from r²SCAN+rVV10 in VASP, and the electrode is strained to fit the film. This is the pair's smallest fit, whose faces needn't be those that would grow. The learned potential PET-MAD, with D3's dispersion, relaxed 32 placings and chose the endings and how the two lie. r²SCAN+rVV10 in our DFT code then relaxed the stack to 0.01 eV/Å, within any symmetry that it nearly had, and with the electrode's last 3 Å held where that potential left it. The DFT runs have no spin. It wasn't searched for unstable modes, and nothing tests whether the two would react.", "film": {"bulk_lattice_lengths_A": [4.749, 4.749, 12.952], "atoms": 140, "thickness_between_outer_atoms_A": 23.0, "plane_at_the_interface_before_relaxing": "4 Al and 4 O"}, "electrode": {"bulk_lattice_lengths_A": [4.389, 4.389, 4.389], "atoms": 50, "thickness_between_outer_atoms_A": 9.5, "plane_at_the_interface_before_relaxing": "5 Ta and 5 N", "strain_in_the_plane": "+4.2% and −3.2%"}, "shortest_distance_across": "2.07 Å, from the electrode's N to the film's Al"}, "definitions": "The permittivity is along the film's normal. For a film of thickness t, 1/C per area is t/(ε ε₀) plus this one interface's inverse capacitance, and a capacitor's other interface adds its own. t counts from where the film would begin if all its atoms had the density of its middle, and each Å by which that plane is moved into the film adds 11.29/ε m²/F. A negative value only means that the film acts thinner than t. The added oxide thickness is the same quantity in Å of SiO₂. The electrode's imperfect screening is included. A small part of that, the Fermi level's rise within its bands, was worked out from its levels outside the program. Here t counts from 1.01 Å above the electrode's highest atom. Our DFT code's own output counts t from the input's dielectric_boundary, midway between the two sides, and lacks that small part, so it prints another value.", "with_relaxed_ions": {"method": "r²SCAN+rVV10, on 4×4 k-points with 0.15 eV of Gaussian smearing. A charged sheet over the film draws in 3×10¹² electrons per cm², and the values come from a straight line through the potential's change in the film. The ions relax in its field, at 0 K, with the film free along its normal and in shear but clamped in its plane. Constant forces cancel those that the first relaxation left.", "program": "Our DFT code (PAW, 500 eV)", "known_error": "The permittivity was a median of 4% from measurements at room temperature, on 39 crystals, but four of the five measured above 30 came out 18 to 110% too high. The inverse capacitance failed its check, and in trials on about 40 stacks a thicker film, a tighter relaxation or an electrode's finer k-mesh moved it by up to 0.8 m²/F, but for one that then fell into another structure.", "errors_from_the_lines_bend_and_any_leak_alone": {"permittivity": 0.02, "inverse_capacitance_m2_per_F": 0.02}, "static_permittivity": 9.91, "inverse_interface_capacitance_m2_per_F": -1.1, "added_oxide_thickness_A": -0.4}, "with_frozen_ions": {"method": "r²SCAN+rVV10, on 4×4 k-points with 0.15 eV of Gaussian smearing. A charged sheet over the film draws in 3×10¹² electrons per cm², and the values come from a straight line through the potential's change in the film. The ions are frozen.", "program": "Our DFT code (PAW, 500 eV)", "known_error": "The permittivity was 5% too high on average, against 36 measured crystals. This inverse capacitance wasn't compared with measurements. A k-mesh twice as fine moved it by up to 0.3 m²/F on ten electrodes. VASP repeated it within 0.5 on five of the six stacks that had a value in both codes.", "errors_from_the_lines_bend_and_any_leak_alone": {"permittivity": 0.0008, "inverse_capacitance_m2_per_F": 0.01}, "electronic_permittivity": 3.11, "inverse_interface_capacitance_m2_per_F": 0.0, "added_oxide_thickness_A": 0.0}, "bulk_crystal": {"method": "The dielectric response of the film's bulk crystal in r²SCAN+rVV10, along the film's normal, at 0 K and in a fixed cell", "program": "our DFT code", "known_error": "Against measurements, the electronic value was 5% too high on average (41 crystals). The static one was a median of 5% off (43), but up to 60% too high where a mode is soft, and over three times too high in rutile.", "pressure_at_this_lattice_GPa": 0.8, "static_permittivity": 9.78, "electronic_permittivity": 3.11}, "structure": {"about": "As relaxed above. The first 140 atoms are the film's.", "cell_in_the_plane_A": [[4.749, 5.115], [-4.749, 5.115]], "symbols": "O O Al Al O O Al Al O O O O Al Al O O Al Al O O O O Al Al O O Al Al O O O O Al Al O O Al Al O O O O Al Al O O Al Al O O O O Al Al O O Al Al O O O O Al Al O O Al Al O O O O Al Al O O Al Al O O O O Al Al O O Al Al O O O O Al Al O O Al Al O O O O Al Al O O Al Al O O O O Al Al O O Al Al O O O O Al Al O O Al Al O O O O Al Al O O Al Al O O Ta N Ta N Ta N Ta N Ta N Ta N Ta N Ta N Ta N Ta N Ta N Ta N Ta N Ta N Ta N Ta N Ta N Ta N Ta N Ta N Ta N Ta N Ta N Ta N Ta N", "positions_A": "-1.65 6.82 40.11; -0.80 9.38 40.11; -0.17 5.93 39.71; 2.47 3.37 39.71; 1.41 4.85 39.19; 0.89 2.29 39.19; -2.43 6.29 38.42; -0.02 8.84 38.42; -0.77 5.55 37.97; -1.68 8.11 37.97; 0.70 3.81 36.70; -3.14 6.37 36.70; 2.33 3.04 36.31; -0.03 5.60 36.31; -0.96 7.04 35.59; 3.26 4.48 35.59; -0.04 8.48 34.90; -2.41 5.93 34.90; 1.60 2.60 34.55; -4.05 5.16 34.55; -1.68 6.01 33.19; -0.76 8.57 33.19; -0.04 5.24 32.84; 2.34 2.69 32.84; 1.42 4.13 32.13; 0.88 1.57 32.13; -2.41 5.57 31.42; -0.04 3.01 31.42; 3.99 4.80 31.06; -1.68 7.36 31.06; 0.69 3.10 29.72; -3.14 5.66 29.72; -2.41 7.45 29.36; -0.04 10.00 29.36; -0.96 6.33 28.65; 3.26 3.78 28.65; -0.04 2.66 27.94; -2.41 5.22 27.94; 1.61 1.89 27.59; 0.69 4.45 27.59; -1.68 5.30 26.24; -0.76 7.86 26.24; -0.04 9.65 25.88; -2.41 7.09 25.88; 1.42 3.42 25.17; -3.87 5.98 25.17; 2.34 4.86 24.46; -0.04 2.31 24.46; -0.76 9.21 24.11; -1.68 6.65 24.11; 0.69 2.39 22.76; 1.61 4.95 22.76; -2.41 6.74 22.41; -0.04 9.30 22.41; -0.96 5.62 21.70; -1.49 8.19 21.71; -0.04 1.95 20.98; 2.33 4.51 20.99; -3.14 6.30 20.63; 0.69 3.74 20.62; 3.04 4.61 19.29; -0.75 7.15 19.34; -0.09 8.94 18.93; -2.40 6.40 18.94; 1.38 2.71 18.18; -3.88 5.25 18.24; 2.27 4.21 17.41; 0.02 1.58 17.48; -0.98 8.36 17.19; -1.69 5.98 17.25; 3.10 6.82 40.11; -0.80 4.26 40.11; -0.17 0.82 39.71; -2.28 3.37 39.71; -3.34 4.85 39.19; 0.89 7.40 39.19; 2.32 6.29 38.42; -0.02 3.73 38.42; 3.98 5.55 37.97; -1.68 2.99 37.97; 0.70 8.93 36.70; 1.61 6.37 36.70; -2.41 3.04 36.31; -0.03 0.49 36.31; -0.96 1.92 35.59; -1.49 4.48 35.59; -0.04 3.37 34.90; 2.34 5.93 34.90; 1.60 7.71 34.55; 0.70 5.16 34.55; 3.07 6.01 33.19; -0.76 3.46 33.19; -0.04 0.13 32.84; -2.41 2.69 32.84; -3.33 4.13 32.13; 0.88 6.69 32.13; 2.34 5.57 31.42; -0.04 8.13 31.42; -0.76 4.80 31.06; -1.68 2.25 31.06; 0.69 8.22 29.72; 1.61 5.66 29.72; 2.34 7.45 29.36; -0.04 4.89 29.36; -0.96 1.22 28.65; -1.49 3.78 28.65; -0.04 7.77 27.94; 2.34 5.22 27.94; 1.61 7.01 27.59; -4.06 4.45 27.59; 3.07 5.30 26.24; -0.76 2.75 26.24; -0.04 4.54 25.88; 2.34 7.09 25.88; 1.42 8.54 25.17; 0.88 5.98 25.17; -2.41 4.86 24.46; -0.04 7.42 24.47; -0.76 4.09 24.11; 3.07 6.65 24.11; 0.70 7.51 22.76; -3.14 4.95 22.76; 2.34 6.74 22.41; -0.04 4.18 22.40; 3.79 5.63 21.70; -1.49 3.07 21.69; -0.03 7.07 21.01; -2.41 4.50 20.97; 1.61 6.30 20.63; 0.69 8.86 20.63; -1.67 4.57 19.27; -0.77 2.03 19.27; -0.04 3.80 18.91; 2.36 6.37 18.93; 1.41 7.79 18.18; 0.90 5.26 18.17; -2.40 4.17 17.48; -0.05 6.74 17.58; -0.74 3.32 17.10; 3.21 5.83 17.07; 0.73 6.25 6.33; 1.68 4.22 6.00; 1.67 4.42 8.27; 0.72 6.50 8.42; 0.70 6.33 10.64; 1.71 4.47 10.51; 1.71 4.27 12.74; 0.68 6.61 12.74; 0.83 6.18 14.78; 1.66 4.29 15.42; 3.58 5.23 6.33; -0.22 8.31 6.00; -0.23 8.52 8.27; 3.57 5.48 8.42; 3.73 5.26 10.66; -0.20 8.31 10.41; -0.26 8.62 12.64; 3.46 5.59 12.79; 3.59 5.50 14.98; -0.26 8.60 14.77; -0.22 3.18 6.33; 0.73 1.15 6.00; 0.72 1.35 8.27; -0.23 3.43 8.42; -0.27 3.50 10.69; 0.71 1.40 10.67; 0.68 1.32 13.12; -0.22 3.22 12.84; -0.29 3.25 15.00; 0.79 1.39 15.47; -2.12 7.27 6.33; -1.17 5.24 6.00; -1.18 5.45 8.27; -2.13 7.52 8.42; -2.19 7.59 10.75; -1.30 5.56 10.45; -1.05 5.30 12.69; -2.08 7.35 12.98; -1.62 7.17 15.41; -1.17 5.20 14.82; -3.07 4.20 6.33; 2.63 7.29 6.00; -2.13 2.38 8.27; -3.08 4.45 8.42; -3.06 4.28 10.61; 2.67 7.35 10.47; -2.23 2.53 12.64; -3.06 4.55 12.78; -3.27 4.54 14.91; -2.23 2.37 14.81"}, "run_times": ["structure search with the learned potential PET-MAD and D3 (190 atoms): 516 s on 16 vCPUs (AMD EPYC).", "r²SCAN+rVV10 relaxation of the stack in our DFT code (190 atoms): 363 s on 32 vCPUs (AMD EPYC).", "r²SCAN+rVV10 gating of the stack with frozen ions in our DFT code (190 atoms): 994 s on 16 vCPUs (AMD EPYC).", "r²SCAN+rVV10 gating of the stack with relaxed ions in our DFT code (190 atoms): 2,963 s on 32 vCPUs (AMD EPYC).", "r²SCAN+rVV10 dielectric response of the bulk crystal in our DFT code (10 atoms): 32 s on 16 vCPUs (AMD EPYC)."]}